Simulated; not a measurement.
{"what": "Modifying a surface, as before an etch: added Br, on bare Cu(111)", "coverage": "3 Br atoms in the cell, which is 4.6 per nm², or 1/4 for each (1×1) cell of the unreconstructed face", "series": "The coverage changes, through 1, 3, 4, 6, 9 and 12 in the cell.", "method": "Plane-wave PAW DFT in our DFT code, with a smooth cutoff centred on 570 eV, a shifted 4×4 mesh, a dipole correction, and Gaussian smearing of 0.2 eV, extrapolated to zero. Slabs and gases were relaxed in r²SCAN+rVV10. RPBE and rev-vdW-DF2 are single points on the r²SCAN+rVV10 structures and lattice, and of those only rev-vdW-DF2 has dispersion. The cell keeps the untreated lattice, so a modified layer can be strained. Energies have no zero-point, thermal or spin–orbit terms, and none is a barrier. Each slab's energy had a search for lower electronic states, spin-polarised ones included. Each gas is the lowest of a few shapes, in each functional's own lowest spin, which needn't be the measured ground state.", "starting_surface": "Cu₆₀, over 65.9 Å². The slab was cut from the bulk crystal, with 5 atomic layers. The lowest 2 are held at the bulk's places.", "search": "Basin hopping with short anneals, on the learned potentials PET-MAD-XS and PET-MAD-S (1.6), which have no spin, tried 9,401 structures, with the added atoms on the surface, in its bonds and beneath it. The lowest structures with other added elements were also tried here, first on a learned potential. The surface's own atoms could move, but none was added or lost. A structure didn't count if a molecule had come off, if two like added atoms had bonded, if one lay among the held atoms, or if it stood over 6 Å above the starting top. DFT calculated 10 of them, among them 1 with the fcc and hcp hollows swapped, and relaxed 5, with PET-MAD-S choosing the optimiser's steps. DFT ranked them without spin, apart from the few that had a search for lower states. The lowest in this cell needn't be the real surface's form, nor one that it can reach.", "known_errors": "This kind's check against measurements passed for structures, and missed for energies and levels. In r²SCAN+rVV10, 25 bond lengths of adatoms on metals, Si and Ge were off by a mean 1.3% (0.03 Å), and the commonest site was right in all 30 layers, though for I on Ni(100) the lowest structure was a rebuilt one, and not the measured overlayer. It overbound H, O, Cl and I on metals by a mean 12% of the bond to the free atom (0.41 eV in 14 cases, against a mark of 8%), and by 28% in the four with a halogen. On those 14, rev-vdW-DF2 erred by 12% and RPBE by 5%. They take the lowest calculated coverage, which can be below the measured one. In r²SCAN+rVV10, eight changes of a work function, ionisation energy or electron affinity were off by a mean 38% (0.51 eV, against a mark of 25%), and 11 of 12 measured signs were right. The largest error was 87% (2.6 eV), for O on diamond, where the search found a rebuilt layer that the real surface needn't have. Against nine measured enthalpies of reactions among main-group gases, the bare electronic energies were off by a mean 2% (0.16 eV) in r²SCAN+rVV10, 8% in RPBE, 5% in rev-vdW-DF2 and 2% in HSE06. Against four of tungsten's fluorides, which also lack spin–orbit coupling, r²SCAN+rVV10 overbound by a mean 7% (0.9 eV). Removal energies haven't been checked against measurements, and aren't etch rates. They can jump by several eV between coverages, with how well the hole heals. Of about 1,600 whose remaining atoms another calculation also reached, a fifth were over 10% lower with the rest in its lowest known form. RPBE's removal energies can be far below the others'. In one test each on Si, TiN and HfO₂, relaxing the slabs in RPBE at its own volume raised them by 1, 5 and 19% (up to 0.65 eV), which closed under a fifth of that difference. A second search, twice as hard and from another seed, ended over 0.05 eV a cell above or below the first in 3 of 78 plain overlayers, and in 33 of 76 rebuilt layers. Those 33 differed by a median 3% of the mean reaction energy (0.04 eV), and four by over 10%. On the same structures and one k-point, VASP differed from our DFT code by a mean 0.7% in both 173 reaction energies (0.01 eV) and 100 removal energies (0.03 eV).", "lowest_structure_in_r²SCAN+rVV10": "The added atoms lie on the surface, and break none of its back bonds.", "reaction_energies_eV (negative is downhill)": [{"reaction": "1/2 Br₂(g) → Br(surface)", "mean_from_the_starting_surface": {"r²SCAN+rVV10": -2.21, "RPBE": -1.35, "rev-vdW-DF2": -1.84}, "methods_on_its_sign": "they agree", "mean_from_1_to_3_in_the_cell": {"r²SCAN+rVV10": -2.23, "RPBE": -1.36, "rev-vdW-DF2": -1.87}}, {"reaction": "Br(g) → Br(surface)", "mean_from_the_starting_surface": {"r²SCAN+rVV10": -3.38, "RPBE": -2.46, "rev-vdW-DF2": -3.08}, "methods_on_its_sign": "they agree"}, {"reaction": "HBr(g) → Br(surface) + 1/2 H₂(g)", "mean_from_the_starting_surface": {"r²SCAN+rVV10": -1.69, "RPBE": -0.87, "rev-vdW-DF2": -1.4}, "methods_on_its_sign": "they agree"}], "taking_off_an_atom": {"about": "The energy to take one atom of the surface into the gas, alone or with ligands from within 5 Å. PET-MAD-S ranked up to 12 unlike atoms that have enough within that reach, mostly with only their own and the nearest others, and DFT relaxed what the easiest of those left behind. That had no further search, so each value is an upper bound on its reaction's energy in this cell. A lone atom was taken from a modified site. Bonds and moves are net changes, since a like atom can drop into the hole. Only these products were tried.", "from_this_surface": [{"leaves_as": "Cu(g)", "its_unpaired_electrons_in_r²SCAN+rVV10": 1, "energy_eV": {"r²SCAN+rVV10": 4.7, "RPBE": 3.34, "rev-vdW-DF2": 4.04}, "methods_on_the_sign": "they agree", "bonds_cut": {"Cu–Cu": 9, "Cu–Br": 1}, "atoms_tried": 1, "largest_move_of_the_rest_Å": 0.37}, {"leaves_as": "CuBr(g)", "its_unpaired_electrons_in_r²SCAN+rVV10": 0, "energy_eV": {"r²SCAN+rVV10": 4.85, "RPBE": 2.89, "rev-vdW-DF2": 4.05}, "methods_on_the_sign": "they agree", "bonds_cut": {"Cu–Cu": 9, "Cu–Br": 2}, "its_ligands": "It had 1 of its 1 ligand already.", "atoms_tried": 2, "largest_move_of_the_rest_Å": 0.15}, {"leaves_as": "CuBr₂(g)", "its_unpaired_electrons_in_r²SCAN+rVV10": 1, "energy_eV": {"r²SCAN+rVV10": 5.4, "RPBE": 2.98, "rev-vdW-DF2": 4.53}, "methods_on_the_sign": "they agree", "bonds_cut": {"Cu–Cu": 9, "Cu–Br": 5}, "its_ligands": "It had 1 of its 2 ligands, and took 1 from other atoms.", "atoms_tried": 2, "largest_move_of_the_rest_Å": 0.14, "with_the_rest_in_its_lowest_known_form": {"about": "Another calculation reached a lower structure of the remaining atoms, by taking Cu off the surface with added Br (1 in the cell). Getting there from this one may take several hops, which weren't calculated.", "energy_eV": {"r²SCAN+rVV10": 5.2, "RPBE": 2.83, "rev-vdW-DF2": 4.33}}}], "from_the_starting_surface": [{"leaves_as": "Cu(g)", "its_unpaired_electrons_in_r²SCAN+rVV10": 1, "energy_eV": {"r²SCAN+rVV10": 5.08, "RPBE": 3.77, "rev-vdW-DF2": 4.41}, "methods_on_the_sign": "they agree", "bonds_cut": {"Cu–Cu": 9}, "atoms_tried": 1, "largest_move_of_the_rest_Å": 0.04}]}, "the_modified_layer": {"about": "All in r²SCAN+rVV10, as means over each group. For the surface's own atoms, two numbers are the values before and after the modification. Bonds are judged by distance. A back bond joins two of the starting surface's atoms, other than H and terminal groups, and counts as broken once it's 25% longer or another atom has gone into it. ICOHP (more negative for a stronger covalent bond, and not a bond energy) and the bond order ICOBI come from our DFT code's own, still provisional projection, and compare only between bonds of the same elements. Bader's charges are left out where their basins are in doubt. Löwdin's depend on the projection, and show only trends.", "added_atoms": [{"atoms": "3 Br, bonded to 3 Cu, in an hcp hollow", "height_over_those_Å": 2.01, "Bader_charge_e": -0.43, "Löwdin_charge_e": -0.42, "Br–Cu": {"length_Å": 2.491, "ICOHP_eV": -1.16, "ICOBI": 0.17}}], "lowest_and_highest_added_atom_over_the_starting_top_Å": [2.02, 2.02], "mean_distance_to_the_nearest_like_added_atom_Å": {"Br": 4.36}, "the_surface's_atoms": [{"atoms": "9 Cu, bonded to 1 Br of the added atoms", "rise_Å": 0.01, "Bader_charge_e": [-0.03, 0.12], "change_of_Löwdin_charge_e": 0.14, "back_bonds_an_atom": {"before": 9.0, "kept": 9.0}, "kept_back_bonds": {"to": "Cu", "length_Å": [2.513, 2.519], "ICOHP_eV": [-0.86, -0.82], "ICOBI": [0.123, 0.113]}}], "broken_back_bonds_in_the_cell": 0}, "levels_eV": {"work_function_before_and_after": {"r²SCAN+rVV10": [4.95, 5.05], "RPBE": [4.66, 4.79], "rev-vdW-DF2": [5.06, 5.12]}, "its_change": {"r²SCAN+rVV10": 0.1, "RPBE": 0.13, "rev-vdW-DF2": 0.06}}, "other_structures": {"others_that_r²SCAN+rVV10_relaxed_to_within_0.01_to_0.2_eV_a_cell": 2, "some_with_other_sites_or_bonds (which needn't be the next lowest)": [{"r²SCAN+rVV10_energy_above_this_one_eV_a_cell": 0.0, "added_atoms": "3 Br bonded to 3 Cu, in an fcc hollow. Broken bonds of the surface's own: 0."}, {"r²SCAN+rVV10_energy_above_this_one_eV_a_cell": 0.11, "added_atoms": "2 Br bonded to 3 Cu, in an fcc hollow; 1 Br bonded to 3 Cu, in an hcp hollow. Broken bonds of the surface's own: 0."}, {"r²SCAN+rVV10_energy_above_this_one_eV_a_cell": 0.28, "added_atoms": "3 Br bonded to 3 Cu. Broken bonds of the surface's own: 12. New ones: 12."}]}, "structure": {"about": "Relaxed in r²SCAN+rVV10, in Cartesian Å, and without its 36 deepest atoms.", "cell": [[8.721, 0.0, 0.0], [-4.36, 7.553, 0.0], [0.0, 0.0, 28.0]], "added": ["Br -1.45 5.01 12.22", "Br 5.06 1.25 12.22", "Br 2.91 5.05 12.21"], "others": ["Cu -0.71 3.74 10.21", "Cu 3.59 1.26 10.21", "Cu 3.65 6.32 10.21", "Cu -0.74 6.31 10.21", "Cu 5.83 2.51 10.21", "Cu 5.80 5.05 10.20", "Cu 1.47 7.55 10.20", "Cu 1.44 5.02 10.20", "Cu 3.62 3.76 10.20", "Cu 1.44 0.02 10.15", "Cu -0.70 1.26 10.15", "Cu 1.44 2.49 10.15", "Cu 0.72 6.29 8.19", "Cu 5.08 3.77 8.19", "Cu 5.08 6.27 8.16", "Cu 7.25 2.52 8.16", "Cu -1.44 7.55 8.16", "Cu 2.89 7.53 8.16", "Cu 0.72 3.78 8.16", "Cu 2.92 2.51 8.16", "Cu -1.46 5.03 8.15", "Cu 5.09 1.25 8.15", "Cu 2.90 5.02 8.15", "Cu 0.72 1.25 8.12"]}, "run_times": ["r²SCAN+rVV10 relaxation of the starting surface in our DFT code, with other functionals' single points (60 atoms): 831 s on 16 vCPUs (AMD EPYC).", "r²SCAN+rVV10 relaxations of a gas in our DFT code, with other functionals' single points, 7 runs (1 to 3 atoms): 29 to 1,428 s each on 8 vCPUs (AMD EPYC, Intel Xeon).", "relaxations with the treatment undone, on the learned potential PET-MAD-S (1.6): 23 s on 32 vCPUs (AMD EPYC).", "r²SCAN+rVV10 relaxations of the surfaces that products leave behind, in our DFT code, with other functionals' single points, 2 runs (59 to 60 atoms): 465 to 1,732 s each on 32 vCPUs (AMD EPYC).", "basin hopping on the learned potentials PET-MAD-XS and PET-MAD-S (1.6), 2 runs (63 atoms): 812 to 825 s each on 16 vCPUs (AMD EPYC).", "r²SCAN+rVV10 relaxations of a coverage's candidates in our DFT code, with other functionals' single points, 2 runs (63 atoms): 1,467 to 1,575 s each on 32 vCPUs (AMD EPYC, Intel Xeon).", "relaxations with a learned potential, and not DFT (63 atoms): 1 s on one shared H100."]}